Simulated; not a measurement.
{"formula": "Mg3Al2Si3O12", "space_group": "Ia-3d", "property": "the optical frequencies, with the atoms that move in each", "method": {"name": "lattice dynamics at Γ, starting from the crystal as relaxed in optB86b-vdW", "program": "VASP 6.6.1", "run_in": "optB86b-vdW", "as_run": ["VASP calculated the vibrations at Γ from displacements in optB86b-vdW, for the relaxed crystal."], "in_general": "The harmonic frequencies at the zone centre of the primitive cell are calculated in the ground state's own method and magnetic order, for a metal or an insulator. They leave out the longitudinal shift, anharmonicity and the rest of the zone, so they can't show that a crystal is stable. Against 15 or more crystals' measurements, r²SCAN's and HSE06's highest frequency was typically 2 or 3% off, more if soft. Our DFT code gives the force constants, or VASP the forces on displaced atoms, from which our own scripts take them. The scripts impose the crystal's symmetry and the acoustic sum rule, and find the modes."}, "notes": ["VASP calculated the vibrations at Γ from displacements in optB86b-vdW, for the relaxed crystal."], "values": {"lowest_optical_vibration_at_Γ_in_cm⁻¹": 128, "highest_vibration_at_Γ_without_the_longitudinal_shift_in_cm⁻¹": 1033}, "structure": {"cell": {"a": 11.506}, "sites": [["Mg", "24c", 0.125, 0, 0.25], ["Al", "16a", 0, 0, 0], ["Si", "24d", 0.375, 0, 0.25], ["O", "96h", 0.0327, 0.5513, 0.3468]], "relaxed_in": "optB86b-vdW", "starting_structure": "a measured one from the Crystallography Open Database"}, "notes_on_the_results": {"notes": ["Optical vibrations at Γ in cm⁻¹, each with the element that has the largest share of its kinetic energy: 128 (×3, 78% Mg), 131 (×3, 53% Mg), 136 (×3, 49% O), 138 (×3, 93% Mg), 138 (73% O), 166 (×3, 92% Mg), 171 (×3, 53% Mg), 174 (×3, 77% O), 191 (×3, 80% Mg), 198 (×3, 50% O), 204 (×2, 58% O), 204 (×2, 42% Mg), 204 (×3, 35% Mg), 206 (×3, 63% O), 214 (×3, 57% O), 218 (×3, 44% O), 230 (54% Mg), 253 (×3, 45% O), 258 (×3, 82% O), 264 (×3, 84% Mg), 274 (×3, 84% O), 281 (×3, 65% O), 282 (×3, 37% O), 293 (×2, 70% Mg), 304 (55% O), 305 (68% O), 306 (×2, 99% O), 306 (84% Mg), 312 (×3, 64% O), 319 (×3, 84% Mg), 328 (×3, 53% O), 329 (×3, 44% O), 331 (×3, 66% O), 334 (×2, 63% O), 334 (×3, 69% O), 335 (×3, 79% O), 338 (×2, 68% O), 342 (×3, 71% O), 354 (100% O), 364 (53% O), 364 (×2, 75% O), 366 (×2, 78% O), 368 (×3, 60% O), 369 (×3, 87% O), 375 (×3, 79% O), 378 (88% O), 392 (×3, 67% O), 406 (×3, 41% Al), 415 (×2, 51% O), 431 (79% O), 439 (×3, 61% O), 441 (×3, 57% Al), 450 (68% O), 460 (×3, 87% O), 460 (×3, 93% O), 474 (×3, 89% O), 486 (×3, 78% O), 487 (×3, 75% O), 492 (×2, 58% O), 495 (×3, 73% O), 501 (×2, 98% O), 503 (71% Al), 517 (×3, 51% Al), 525 (×3, 43% O), 536 (×2, 75% O), 540 (100% O), 557 (×3, 86% O), 561 (62% O), 568 (×3, 45% O), 577 (×3, 91% O), 606 (×2, 74% O), 617 (×3, 66% O), 622 (×3, 80% O), 626 (×3, 63% O), 635 (×2, 60% O), 648 (×3, 59% O), 691 (66% O), 831 (×3, 64% O), 837 (×2, 100% O), 846 (×3, 58% O), 848 (×3, 60% O), 849 (×3, 79% O), 857 (×3, 94% O), 878 (×3, 63% O), 878 (×3, 59% O), 880 (98% O), 881 (×2, 91% O), 886 (×3, 65% O), 890 (100% O), 913 (×2, 57% O), 915 (×2, 54% O), 927 (×3, 70% O), 944 (×3, 68% O), 946 (×3, 60% O), 999 (65% O), 1014 (58% O), 1033 (×3, 62% O). In a polar crystal these are the transverse frequencies.", "Each element's frequency in cm⁻¹, if one of its atoms moved in every primitive cell, all in step, with the other atoms held, as a root mean square over sites and directions: Mg 261, Al 452, Si 645 and O 563. The root mean square of all the frequencies at Γ, with the three acoustic ones as zero, is 532 cm⁻¹."]}, "run_times": {"this_calculation": ["VASP, optB86b-vdW forces in one displaced cell for Γ phonons, 11 runs (80 atoms, 3×3×3 k-mesh): 22 to 95 min each on 16 vCPUs, summing to 8.5 h."]}}